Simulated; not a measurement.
{"formula": "CdIn5Ga4", "space_group": "P4/mmm", "property": "optical response and colour of a metal", "method": {"name": "r²SCAN", "program": "dft", "known_error": "In our tests on 21 metals, its reflectance near 633 nm missed the measured one by 4 percentage points in the median, but by 19 to 28 in copper, TiN and AuAl₂, and in an earlier test by 38 in VN."}, "notes": ["The spectrum is that of independent particles, without local fields or spin–orbit coupling. The free electrons' damping isn't calculated, but taken as 0.1 eV. The transitions between bands are smeared by 0.1 eV, and their lifetimes, which would smooth peaks and dips, are left out.", "A reflectance is a flat surface's at normal incidence, and the colour is that of its mirror reflection in daylight. They and ε are means over polarisations. The film is free-standing and has that mean ε, and the sunlight is AM1.5G. The sphere is far smaller than the wavelength, and a value for a range is a mean over photon energy.", "The lowest plasmon is taken as the first energy at which ε₁ rises through zero with an ε₂ under 2, or under 5 if that zero is sharp. The strongest peak of energy loss can lie far higher. Over 8 eV ε₁ often grazes zero, so the plasmon can be many eV wide, and another zero could have counted. Its energy hasn't been tested against measurement."], "structure": {"cell": {"a": 3.233, "c": 21.534}, "sites": [["Cd", "1a", 0, 0, 0], ["In", "1d", 0.5, 0.5, 0.5], ["In", "2h", 0.5, 0.5, 0.1073], ["In", "2h", 0.5, 0.5, 0.3038], ["Ga", "2g", 0, 0, 0.2051], ["Ga", "2g", 0, 0, 0.4021]], "relaxed_in": "r²SCAN", "starting_structure": "a calculated one from the Alexandria database"}, "values": {"unscreened_plasma_energy_of_free_electrons_eV": 9.56, "least_unscreened_plasma_energy_over_polarisations_eV": 9.02, "polarisation_of_plasmon_and_onset": "none, as they are those of the mean ε", "lowest_plasmon_eV": 11.67, "interband_onset_eV": null, "reflectance_percent": {"450 nm": 91, "550 nm": 91, "633 nm": 91, "650 nm": 90}, "permittivity_at_633_nm": {"ε1": -47, "ε2": 18}, "interband_ε2": {"0.5 eV": 151, "0.75 eV": 67, "1 eV": 57, "1.25 eV": 37, "1.5 eV": 34, "2 eV": 16, "3 eV": 4.5, "5 eV": 0.95}, "plasmonic_quality_−ε1/ε2_at_633_nm": 2.6, "colour_CIELAB": {"L*": 96, "a*": 0, "b*": 0, "C*": 0}, "sunlight_absorbed_by_an_opaque_piece_percent": 9, "daylight_through_a_10_nm_film_percent": 12, "width_of_hyperbolic_range_eV": 0.0, "absorption_of_a_small_sphere_in_water_um2_per_um3": {"400 to 700 nm": 3.0, "700 to 1350 nm": 0.9}, "mean_interband_ε2_from_800_to_2500_nm": 60}, "ground_state": {"method": "r²SCAN", "program": "dft", "energy_above_hull_meV_per_atom": 98, "magnetic_order": "none"}, "notes_on_the_results": {"notes": ["The DFT code found the electrons' ground state again for the spectrum, with its own PAW datasets, at the structure that an earlier build had relaxed. The spectrum's ε₁ includes, at each photon energy, the part from the empty bands above those that are summed, and from the atoms' cores where their datasets allow that.", "The free electrons' plasma energy is 9.56 eV (9.8 across c and 9.0 along c). With the transitions between bands, the lowest plasmon lies at 11.67 eV, where the mean ε₁ rises through zero and ε₂, with the free electrons' part, is 0.13.", "The mean ε₂ of the transitions between bands is already over 1 at 0.3 eV, the lowest energy that is looked at, so no onset is given. A clear window, in which it stays under 1 just above the plasmon, is looked for only where the plasmon lies under 5 eV.", "The absorption of a small sphere of it in water has no strong, clear peak between 0.5 and 5 eV, but rises to 48 μm² per μm³ by 5 eV. The sphere's plasmon needs ε₁ near −3.5 and a small ε₂."]}, "run_times": {"this_property": ["r²SCAN single point with independent-particle optics (10 atoms, 256 k-points, 64 empty bands, k·p interpolation between 64 of the k-points): 52 s on 16 vCPUs (Intel Xeon)."]}}